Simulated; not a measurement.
{"formula": "Mn2GaGe", "space_group": "I4mm", "property": "shifts of the vibrations at Γ with pressure", "method": {"name": "harmonic modes at Γ, from force constants by displacements in r²SCAN, in cells with 2% less and more volume, with the shape and atoms relaxed, in the same magnetic order", "program": "The DFT code, with our own scripts for the modes and their slopes", "known_error": "In our only test on a metal, Sb, the slope was nearly twice the measured one, while in 14 insulators without moments, half of 62 measured slopes, all under 10 cm⁻¹ per GPa, were met within 0.4."}, "notes": ["A Grüneisen parameter is −d ln ν/d ln V, and a slope is that times the frequency over the bulk modulus, both at zero pressure and 0 K.", "In our tests, two codes' Grüneisen parameters differed by up to 0.15 for lines above 170 cm⁻¹, and mostly by up to 0.4 for those from 90 to 150, and none under 90 was compared. For a line near 90 cm⁻¹ that pressure softens fast, they were −5.9 and −4.4.", "The k-points can move a metal's low modes far: in our tests a denser mesh raised one by half in one metal, and made a large imaginary one real in another.", "The remaining notes are on the crystal's structure and ground state.", "r²SCAN can give a metal moments that are too large, or that the real one lacks, and can choose the wrong order.", "r²SCAN's large moments on Mn made several metals' volumes over 5% too large in our tests."], "caution": "Some of these results are doubtful; see the notes after them.", "structure": {"cell": {"a": 2.894, "c": 14.995}, "sites": [["Mn", "2a", 0, 0, 0], ["Mn", "2a", 0, 0, 0.3879], ["Ga", "2a", 0, 0, 0.6105], ["Ge", "2a", 0, 0, 0.7773]], "relaxed_in": "r²SCAN", "starting_structure": "a calculated one from the Open Quantum Materials Database"}, "values": {"highest_mode_slope_cm-1_per_GPa": null, "highest_mode_gruneisen_parameter": null, "least_gruneisen_parameter_of_modes_from_50_cm-1": null, "modes": [{"frequency_cm-1": 91, "symmetry": "E", "allowed_in": "Raman and infrared", "gruneisen_parameter": 1.1, "slope_cm-1_per_GPa": 1.4, "kinetic_energy_and_motion": "Ge 50%, Ga 42%"}, {"frequency_cm-1": 152, "symmetry": "E", "allowed_in": "Raman and infrared", "gruneisen_parameter": 1.5, "slope_cm-1_per_GPa": 3.2, "kinetic_energy_and_motion": "Mn 57%, Ga 25%, Ge 19%; stretches Mn–Ge"}, {"frequency_cm-1": 175, "symmetry": "A1", "allowed_in": "Raman and infrared", "gruneisen_parameter": 0.76, "slope_cm-1_per_GPa": 1.9, "kinetic_energy_and_motion": "Mn 53%, Ga 39%"}, {"frequency_cm-1": 192, "symmetry": "A1", "allowed_in": "Raman and infrared", "gruneisen_parameter": null, "slope_cm-1_per_GPa": null, "kinetic_energy_and_motion": "Mn 60%, Ge 30%"}, {"frequency_cm-1": 206, "symmetry": "E", "allowed_in": "Raman and infrared", "gruneisen_parameter": 1.45, "slope_cm-1_per_GPa": 4.2, "kinetic_energy_and_motion": "Mn 92%"}, {"frequency_cm-1": 262, "symmetry": "A1", "allowed_in": "Raman and infrared", "gruneisen_parameter": null, "slope_cm-1_per_GPa": null, "kinetic_energy_and_motion": "Mn 44%, Ge 33%, Ga 23%; stretches Mn–Ge"}], "bulk_modulus_GPa": 71, "percent_change_of_axes_for_1_percent_of_volume": {"a": 0.35, "c": 0.3}}, "ground_state": {"method": "r²SCAN", "program": "dft", "energy_above_hull_meV_per_atom": 88, "magnetic_order": "ferrimagnetic"}, "notes_on_the_results": {"notes": ["The lines at 192 and 262 cm⁻¹ move too unevenly on the two sides to have a single slope. Squeezing and stretching give Grüneisen parameters of −3.92 and 0.78 at 192 cm⁻¹; −0.80 and 1.22 at 262 cm⁻¹. Any other figure for such a line is the mean of the two sides', and counts as no value.", "If it's really a metal, free electrons largely hide the infrared lines.", "A separate calculation of its harmonic spectrum, by frozen waves, found no imaginary mode at its own wavevectors.", "The remaining notes are on the crystal's structure and ground state.", "Its opposed Mn moments are equal, as in an antiferromagnet, and it counts as ferrimagnetic only because no symmetry relates their sites."]}, "run_times": {"this_property": ["r²SCAN relaxation in a fixed cell, 5 runs (4 atoms, 3,456 k-points, spin-polarised): from 18 s (1 step) to 42 s (4 steps) on 16 vCPUs (AMD EPYC), summing to 2.5 min.", "r²SCAN finite-difference Γ-point phonons with their ground state, 3 runs (4 atoms, 3,456 k-points, spin-polarised): 12 to 21 min each on 16 vCPUs (Intel Xeon), summing to 46 min.", "Together these used 13 vCPU-hours."]}}